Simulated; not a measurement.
{"formula": "ZrTi2GaC", "space_group": "P4/mmm", "property": "orbital make-up of the electronic states", "method": {"name": "r²SCAN, with Löwdin's projections of the states", "program": "our DFT code", "known_error": "In our tests on 61 crystals, our DFT code and VASP agreed within 0.05 eV on a centre and 1 point on a share nine times in ten, but another choice of orbitals often changes a share by 10 to 60% of itself, and typically moves a centre by 0.1 eV, or by 0.3 for an early metal's d and 0.7 for a metal's p."}, "notes": ["Our DFT code projects the states on free atoms' orbitals, made orthogonal by Löwdin's method, and our own script averages over energy, so counts and shares are approximate.", "A shell's centre is the mean energy of the middle 80% of its filled states, over all its element's atoms, and its marks are the means around their 10% and 90% points. Its count includes its share of the bonds, so a formally empty shell has one too.", "Energies are from the Fermi level, and states are counted down to −17 eV. A shell may have gaps between its marks, so its centre is a mean and needn't be a level. Weight in a distant band can pull a mark far out, and the centre too.", "Densities of states are of both spins, and are converged to about 5%, except beside narrow peaks and in dips. Those at the Fermi level are averaged over about 0.1 eV, so beside a steep edge they take in its tail.", "The rest of the states lies in shells that aren't named, such as most elements' outer s, or in no orbital, as between the atoms. Most metals' empty p shells aren't projected on, so their neighbours' counts and shares take in part of that weight."], "caution": "The crystal's structure or ground state is in some doubt; see the notes after the results.", "values": {"filled_shells": {"Zr 4d": {"electrons_per_atom": 3.1, "centre_eV": -2.51, "lower_mark_eV": null, "upper_mark_eV": -0.4}, "Ti 3d": {"electrons_per_atom": 2.8, "centre_eV": -2.05, "lower_mark_eV": -5.8, "upper_mark_eV": -0.3}, "Ga 4s": {"electrons_per_atom": 1.2, "centre_eV": -6.88, "lower_mark_eV": -7.5, "upper_mark_eV": -5.1}, "Ga 4p": {"electrons_per_atom": 2.6, "centre_eV": -2.34, "lower_mark_eV": -4.4, "upper_mark_eV": -1.6}, "C 2p": {"electrons_per_atom": 3.4, "centre_eV": -3.7, "lower_mark_eV": -5.1, "upper_mark_eV": -2.3}}, "states_at_the_fermi_level_per_eV_per_atom": 0.44, "mean_states_per_eV_per_atom_in_ranges_from_the_fermi_level": {"−1.5 to 0 eV": 0.45, "−0.3 to 0 eV": 0.58, "0 to 0.3 eV": 0.52, "0 to 1.5 eV": 0.84}, "shares_at_the_fermi_level_percent": {"Ti 3d": 68, "Zr 4d": 23, "C 2p": 2, "Ga 4p": 2, "the rest": 5}, "states_at_the_fermi_level_per_eV_per_atom_of_its_element": {"Zr 4d": 0.51, "Ti 3d": 0.76, "Ga 4s": 0.004, "Ga 4p": 0.038, "C 2p": 0.039}}, "structure": {"cell": {"a": 4.157, "c": 4.532}, "sites": [["Zr", "1a", 0, 0, 0], ["Ti", "2e", 0, 0.5, 0.5], ["Ga", "1c", 0.5, 0.5, 0], ["C", "1b", 0, 0, 0.5]], "relaxed_in": "r²SCAN", "starting_structure": "a calculated one from the Alexandria database"}, "ground_state": {"method": "r²SCAN", "program": "our DFT code", "energy_above_hull_meV_per_atom": 96, "magnetic_order": "ferromagnetic"}, "notes_on_the_results": {"notes": ["Part of Zr 4d lies far down, among the s bands, which pull its lower mark down to −6.8 eV, so that isn't given as a value.", "Within 1.5 eV of the Fermi level the density of states, per eV and atom and averaged over about 0.1 eV, is highest (1.15) at +0.75 eV. Within 1.5 eV of the Fermi level it is lowest (0.28) at −1.10 eV.", "The remaining notes are on the crystal's structure and ground state.", "DFT often gives a metal weak moments that the real one lacks, so this one's may not be real."]}, "run_times": {"this_property": ["Our DFT code, r²SCAN single point with density of states (5 atoms, 648 k-points, 3,840-point k-mesh for the density of states, spin-polarised): 20 s on 16 vCPUs (Intel Xeon)."]}}